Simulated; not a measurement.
{"formula": "VBr4F6", "space_group": "P2_1/c", "property": "relaxed structure and formation energy", "method": {"name": "r²SCAN+rVV10", "program": "dft", "known_error": "On crystals of molecules or chains in our tests, it missed measured formation enthalpies by 0.07 eV per atom and volumes by 3% on average; but in 131 F-rich crystals, r²SCAN+rVV10, mostly without a U, made every volume smaller than the measured one, by 6% on average. Its competing phases and elements may have used any of our builds. Put on one zero, their energies agreed within 0.13 meV per atom in nine of ten, but about one magnetic run in fifty ended in another state."}, "notes": ["A learned potential took the relaxation's first steps, and DFT finished it. No distortion of lower symmetry was looked for, except any that an order of spins or orbitals brings, so the crystal may be unstable against one.", "The hull is built from a list of measured and predicted phases of these elements, in the same method. Most of those were relaxed by a learned potential and then loosely by DFT, which in a few left the potential's cell as it was.", "In our tests the cohesive energies of 22 transition metals missed by 0.4 eV per atom on average, and a compound carries its elements' errors in proportion.", "The cohesive energy is relative to free atoms, and not to free molecules.", "A label such as Br1 counts that element's sites, in the structure's order.", "The formation energy is relative to bcc V, solid Br₂ and F₂ molecules.", "Our list of phases has no other structure of this formula, so none was compared.", "r²SCAN+rVV10 can choose the wrong magnetic order, or give one to a crystal that really has none."], "caution": "Some of these results are doubtful; see the notes after them.", "values": {"formation_energy_eV_per_atom": -1.745, "energy_above_hull_meV_per_atom": 0, "cohesive_energy_eV_per_atom": 3.22, "band_gap_eV": 0.33, "gap_is_direct": false, "least_direct_gap_eV": 0.49, "density_g_per_cm3": 3.88, "volume_Å3_per_atom": 18.83, "magnetic_order": "ferromagnetic", "kind_of_order_is_decided_in_this_method": false, "net_moment_μB_per_formula_unit": 1.0, "dimensions_of_bonding": 0, "is_polar": false, "nearest_neighbours_Å": {"V–F": 1.76, "Br–Br": 2.26}, "neighbours": {"V": "6 F (2 at 1.76, 2 at 1.79 and 2 at 1.80 Å) [VF₆ octahedron]", "Br1": "1 Br at 2.26 Å", "Br2": "1 Br at 2.26 Å", "F1": "1 V at 1.79 Å", "F2": "1 V at 1.80 Å", "F3": "1 V at 1.76 Å"}, "lowest_mixture_of_other_formulas": [{"formula": "VBr3F6", "space_group": "P-1", "share_of_atoms": 0.909, "formation_energy_eV_per_atom": -1.91, "structure_is_by_analogy": true}, {"formula": "Br2", "share_of_atoms": 0.091}], "energy_above_that_mixture_meV_per_atom": -9}, "structure": {"cell": {"a": 5.328, "b": 10.583, "c": 7.355, "beta": 87.79}, "sites": [["V", "2a", 0, 0, 0], ["Br", "4e", 0.2331, 0.1309, 0.4546], ["Br", "4e", 0.4458, 0.6511, 0.8563], ["F", "4e", 0.1233, 0.5745, 0.2966], ["F", "4e", 0.0895, 0.635, 0.6318], ["F", "4e", 0.2926, 0.0713, 0.0356]], "relaxed_in": "r²SCAN+rVV10", "before_relaxation": {"source": "a guess, made by putting other elements into another crystal's structure, and relaxing or resizing it with learned potentials", "space_group": "P2_1/c", "cell": {"a": 6.048, "b": 11.003, "c": 8.274, "beta": 97.71}, "sites": [["V", "2a", 0, 0, 0], ["Br", "4e", 0.2456, 0.1166, 0.4501], ["Br", "4e", 0.4828, 0.6343, 0.8335], ["F", "4e", 0.042, 0.5594, 0.3035], ["F", "4e", 0.1506, 0.627, 0.5991], ["F", "4e", 0.2525, 0.0834, 0.0103]]}}, "notes_on_the_results": {"notes": ["Another state ties with parallel spins, which are shown by convention.", "The crystal's relaxation moved far from the starting structure.", "The strongest bonds, judged by their lengths, form separate VF₆ and Br₂ groups, and the shortest contact between those is Br–F at 2.57 Å.", "The magnetic order is undecided, since the lowest states are too close to rank with confidence.", "The gap depends on the order: in r²SCAN+rVV10 and on the same k-points, another state, with opposed spins and no net moment, has a gap that is 0.12 eV wider.", "The band gap runs from the top of the valence bands at the zone-boundary point k = (0.5, 0, 0) in the majority spin to the bottom of the conduction bands at Γ in the other. The least direct gap within one spin lies at a point near k = (0.39, 0, 0.03). Here k is in the reciprocal axes of the conventional cell.", "In r²SCAN+rVV10, a gap as narrow as this crystal's is often half the real one, or less."]}, "run_times": {"relaxation_and_ground_state": ["The learned potential PET-OMat, first guess at the structure, which DFT may not use (22 atoms): 7 s on 4 vCPUs (AMD EPYC).", "r²SCAN+rVV10 single point, 22 runs (spin-polarised): from 4 s (22 atoms, 36 k-points, light settings) to 33 s (44 atoms, 16 k-points, light settings) on 16 vCPUs, summing to 5.0 min.", "r²SCAN+rVV10 single point (22 atoms, 36 k-points, light settings): 8 s on 4 vCPUs (AMD EPYC).", "r²SCAN+rVV10 relaxation, 4 runs (spin-polarised): from 12 s (22 atoms, 108 k-points, 2 steps) to 38 s (22 atoms, 36 k-points, 11 steps) on 16 vCPUs, summing to 99 s.", "r²SCAN+rVV10 single point with band energies, 3 runs (22 atoms, 108 k-points, spin-polarised): from 11 s (bands at 10 k-points) to 28 s (bands at 21 k-points) on 16 vCPUs, summing to 58 s.", "Together these used 2.1 vCPU-hours."]}}